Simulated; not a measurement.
{"film": "amorphous In–Zn oxide (In:Zn = 1:1)", "defect": "one added H", "method": "Plane-wave PAW DFT in VASP 6.6.1, with the potentials In_d, Ga_d_GW, Zn, O and H, at 450 eV, in a periodic amorphous cell of about 72 metal atoms, made self-consistent at the one k-point (¼, ¼, ¼). Each run begins with a rough one in PBEsol, which in a charged cell gives a BRMIX warning, as it starts from neutral atoms. Every run is a single point at a structure that r²SCAN relaxed in our DFT code, in a cell that a learned potential had quenched. A defect's structure is a minimum from a search about one site. It needn't be the lowest there, nor its charge the stable one. The cell has one defect for about 100 O, and a uniform background cancels any charge. Its O are matched to the perfect film's by the least movement, which also names any vacant site, and a distance from the defect is from the nearest of that site and its H. r²SCAN and LAK are meta-GGAs, and HSE06 is a screened hybrid. A quadrupole coupling, as NMR sees it, is C_Q = eQV_zz/h, where V_zz is the largest principal value in size of the electric field gradient at the nucleus, with the atoms at rest and no spin. η is that tensor's asymmetry, from 0 to 1, and near 1 the sign of C_Q means little. Q is 2.85783 for ²H, −25.58 for ¹⁷O, 772 for ¹¹⁵In, 107 for ⁷¹Ga and 122 for ⁶⁷Zn, in mb (Pyykkö, Mol. Phys. 116, 1328, 2018), the last good to 8%. The cores are frozen, so their polarisation is left out. The atoms described are any H, any hydroxyl's O, the nearest metal to any H on metal and, where electrons are trapped, the nearby metal or pair of metals whose spheres gain most s electrons in r²SCAN. Beside an H, those must also match the metals that hold the electrons in our DFT code. If that leaves no O or no metal, the most changed one is added, which is that within 4 Å whose 1s level the defect moves most, up or down. In, Ga and Zn count as bonded to O within 2.65, 2.35 and 2.5 Å, and to H within 2.45, 2.2 and 2.25, and H to O within 1.3.", "film's_making": "The film is modelled by 7 cubic, periodic and stoichiometric cells of 162 atoms, with no surface and no hydrogen of their own. A learned potential cooled each from a melt, at 10 K/ps from 1,900 to 700 K, at no pressure. 5 more of this film's cells were dropped for beginning to crystallise. r²SCAN relaxed the cells to zero pressure, though a cube keeps a shear stress of about 1 GPa, and aged them: it put a vacancy (neutral, and +2) or a proton at each O, or a hydride beside each metal atom, relaxed, undid that and relaxed again, and kept any form that was over 0.04 eV lower with no O–O or metal–metal bond. A wider search can still find lower ones. A sputtered or ALD film isn't made so, and its structure may differ.", "known_errors": "Against PySCF's r²SCAN with all electrons in 11 small molecules, the gradients at In, Ga and Zn were on average 10 to 12% too small with the usual potentials, and 2 to 4% with semicore ones, which free the next s and p shells. With either they were about 4% too small at O, and 3% too large at H. In four cells of amorphous InGaZnO₄, semicore potentials raised In's by 10%, Ga's by 9% and Zn's by 4%. No value here is corrected for that. In five defects' cells with the usual potentials, a cutoff of 600 eV or four k-points moved an element's in r²SCAN by under 1% on average. No larger cell was tried, and no second code has repeated a film.", "lab_check": "Against seven measured couplings of Zn, Ga and O in crystalline oxides and hydroxides, r²SCAN's median miss was 20%, which misses our bar of 15%, LAK's 20% and HSE06's 18%. r²SCAN's were 20 to 26% too small at three Ga, 43% at the one Zn, and up to 17% too large at three O. With semicore potentials, which we tried afterwards, its median miss was 18%. We found none at In or H, or in a film.", "series": "Quadrupole couplings: added H atoms in amorphous In–Zn oxide (In:Zn = 1:1)", "cell": {"name": "cell 4, site 139", "atoms_with_no_defect": "In36 Zn36 O90", "side_Å": 12.76, "film's_density_g/cm³": 6.32}, "charge": "−1", "hydrogen_is": "a hydroxyl", "atoms_within_4_Å_of_the_defect_or_described_below,_by_their_numbers_in_this_cell,_xyz_in_Å": "H 162: 0.00 0.00 0.00; O 97: 0.16 0.94 -0.34; O 139: -0.01 -1.46 0.68; Zn 39: -1.79 -0.63 1.21; In 24: 2.16 0.99 0.67; O 89: 2.12 -0.58 -1.17; In 25: 0.60 -2.25 -1.19; O 130: -1.98 1.34 1.46; In 32: 1.23 1.00 -2.34; In 2: -1.52 2.34 -0.52; O 85: -1.59 -2.03 -1.55; Zn 50: 1.53 -1.98 1.75; O 124: 1.84 -0.16 2.55; Zn 66: -0.58 2.37 2.35; O 153: 1.47 2.58 1.88; O 127: -2.76 1.22 -1.80; O 109: -0.39 2.30 -2.67; O 148: 2.50 2.28 -1.15; O 144: -1.63 -1.36 2.98; O 155: 0.58 -1.69 -3.28; O 116: -3.58 -1.05 0.50; In 4: -3.35 -0.86 -1.69; Zn 56: -1.21 4.79 0.44", "about_this_form": ["Its H is bonded as at charge +1, and metals nearby trap the two further electrons. Except in Ga-rich films with no In, such forms nearly always lie over their site's form at +1 in HSE06, even with the Fermi level at the conduction edge.", "The film doesn't go back once this defect is undone, so its changes include a lasting rearrangement."], "nuclei": [{"nucleus": "²H of atom 162", "is": "a hydroxyl's H", "neighbours_(and_how_many_O_each_metal_has)": "nearest O at 1.007 and 1.60 Å; its O has In at 2.20 Å (4 O), In at 2.24 Å (6 O), In at 2.27 Å (5 O)", "C_Q_MHz": {"r²SCAN": 0.174, "LAK": 0.171, "HSE06": 0.175}, "η": {"r²SCAN": 0.07, "LAK": 0.08, "HSE06": 0.07}}, {"nucleus": "¹⁷O of atom 97", "is": "a hydroxyl's O", "neighbours_(and_how_many_O_each_metal_has)": "In at 2.20 Å (4 O), In at 2.24 Å (6 O), In at 2.27 Å (5 O); H at 1.007 Å", "from_the_defect_Å": 1.01, "in_the_perfect_film": "Zn at 2.07 Å (4 O), In at 2.15 Å (5 O), In at 2.31 Å (6 O), In at 2.34 Å (6 O)", "moved_from_there_Å": 0.93, "in_the_perfect_film_in_r²SCAN": {"C_Q_MHz": 2.47, "η": 0.3}, "C_Q_MHz": {"r²SCAN": -4.05, "LAK": -4.36, "HSE06": -4.03}, "η": {"r²SCAN": 0.52, "LAK": 0.47, "HSE06": 0.56}}, {"nucleus": "¹¹⁵In of atom 2", "is": "a metal with a share of the trapped electrons", "neighbours": "O at 2.10, 2.20, 2.27 and 2.43 Å; nearest metal Zn at 2.65 Å", "from_the_defect_Å": 2.84, "in_the_perfect_film": "O at 2.07, 2.11, 2.15, 2.16 and 2.25 Å; nearest metal Zn at 2.90 Å", "moved_from_there_Å": 0.53, "s_electrons_gained_in_r²SCAN": 0.17, "in_the_perfect_film_in_r²SCAN": {"C_Q_MHz": 180, "η": 0.5}, "C_Q_MHz": {"r²SCAN": -361, "LAK": -376, "HSE06": -381}, "η": {"r²SCAN": 0.4, "LAK": 0.38, "HSE06": 0.4}}, {"nucleus": "⁶⁷Zn of atom 56", "is": "a metal with a share of the trapped electrons", "neighbours": "O at 1.95, 1.97 and 2.01 Å; nearest metal In at 2.65 Å", "from_the_defect_Å": 4.96, "in_the_perfect_film": "O at 1.94, 1.95, 2.00 and 2.02 Å; nearest metal Zn at 2.95 Å", "moved_from_there_Å": 0.57, "s_electrons_gained_in_r²SCAN": 0.06, "in_the_perfect_film_in_r²SCAN": {"C_Q_MHz": -14.4, "η": 0.63}, "C_Q_MHz": {"r²SCAN": -14.1, "LAK": -13.8, "HSE06": -14.3}, "η": {"r²SCAN": 0.67, "LAK": 0.78, "HSE06": 0.73}}], "other_atoms_within_4_Å": {"columns": "the atom (and its neighbours), its distance from the defect in Å, C_Q in MHz in the perfect film in r²SCAN, the same here in r²SCAN, LAK and HSE06, and η here in r²SCAN", "rows": ["O 139 (InZn2, was In2Zn3) 1.60 3.04 -4.18 -4.03 -4.25 0.92", "Zn 39 (4 O) 2.25 16.6 -11.7 -11.9 -11.9 0.40", "In 24 (6 O) 2.47 -129 156 154 166 0.93", "O 89 (In3Zn) 2.49 -2.38 -1.54 -1.48 -1.58 0.66", "In 25 (6 O) 2.62 171 -195 -193 -205 0.39", "O 130 (InZn3) 2.80 2.98 2.11 2.03 2.20 0.42", "In 32 (5 O) 2.82 201 246 243 260 0.64", "O 85 (In2Zn2) 3.01 -3.44 3.50 3.28 3.72 0.59", "Zn 50 (4 O) 3.05 25.1 12.3 12.7 -12.8 0.98", "O 124 (In2Zn3, was In2Zn2) 3.15 -2.09 -2.56 -2.46 -2.73 0.18", "Zn 66 (4 O) 3.38 25.4 27.2 27.8 27.6 0.40", "O 153 (InZn3) 3.51 -2.52 2.06 1.87 2.20 0.51", "O 127 (In3Zn) 3.51 2.88 2.01 1.92 2.13 0.49", "O 109 (In4) 3.55 -3.15 -3.72 -3.62 -3.90 0.73", "O 148 (In3Zn, was In3Zn2) 3.57 -1.72 2.58 2.41 2.78 0.33", "O 144 (In3Zn) 3.65 -1.59 -1.02 -0.98 -1.04 0.26", "O 155 (In2Zn, was In3Zn) 3.74 -2.69 1.79 1.70 1.89 0.35", "O 116 (In3Zn) 3.77 -1.23 1.36 1.26 1.45 0.91", "In 4 (6 O) 3.85 -112 101 102 106 0.54"]}, "run_times": ["r²SCAN ground state, with core levels and field gradients, in VASP, 2 runs (162 to 163 atoms): 439 to 477 s each on 16 vCPUs (Intel Xeon).", "LAK ground state, with core levels and field gradients, in VASP (163 atoms): 1,112 s on 16 vCPUs (AMD EPYC).", "HSE06 ground state, with core levels and field gradients, in VASP (163 atoms): 3,377 s on 16 vCPUs (AMD EPYC)."]}